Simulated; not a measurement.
{"formula": "Ba2BeP2", "space_group": "Ibam", "property": "Bader charges", "method": {"name": "r²SCAN+rVV10, with Bader's analysis of the density", "program": "our DFT code", "known_error": "In our tests on over 100 crystals, our DFT code's and VASP's mean charges of an element differed by 0.01 e in the median, and by about 0.3 e at most, in perchlorates, where our DFT code's match a calculation with all the electrons."}, "notes": ["A Bader charge is not an oxidation state: in a salt it's usually smaller, and in an alloy it also counts how the atoms share the space.", "Our own script averages the atoms' charges, and gives any maximum of the density on a bond between two like atoms of a non-metal or metalloid to those atoms."], "caution": "The crystal's structure or ground state is in some doubt; see the notes after the results.", "structure": {"cell": {"a": 6.646, "b": 13.024, "c": 6.109}, "sites": [["Ba", "8j", 0.1952, 0.3609, 0], ["Be", "4a", 0, 0, 0.25], ["P", "8j", 0.1818, 0.0976, 0]], "relaxed_in": "r²SCAN+rVV10", "starting_structure": "a calculated one, made by putting other elements into a structure from the Materials Project or the Crystallography Open Database and relaxing it with the learned potential PET-OMat"}, "values": {"mean_charges_e": {"Ba": 1.3, "Be": 1.54, "P": -2.07}, "mean_basin_volumes_Å3": {"Ba": 28.4, "Be": 2.8, "P": 36.3}}, "ground_state": {"method": "r²SCAN+rVV10", "program": "our DFT code", "energy_above_hull_meV_per_atom": 0, "magnetic_order": "none"}, "notes_on_the_results": {"notes": ["The remaining notes are on the crystal's structure and ground state.", "At its size, the gap in r²SCAN+rVV10 is typically 20 to 40% too narrow, by our tests, and can be under half the real one."]}, "run_times": {"this_property": ["Our DFT code, r²SCAN+rVV10 single point with Bader charges (10 atoms, 147 k-points): 35 s on 4 vCPUs (Intel Xeon)."]}}